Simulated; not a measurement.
{"formula": "Ba3CuGa4", "space_group": "Pmmn", "property": "orbital make-up of the electronic states", "method": {"name": "r²SCAN, with Löwdin's projections of the states", "program": "our DFT code", "known_error": "In our tests on 61 crystals, our DFT code and VASP agreed within 0.05 eV on a centre and 1 point on a share nine times in ten, but another choice of orbitals often changes a share by 10 to 60% of itself, and typically moves a centre by 0.1 eV, or by 0.3 for an early metal's d and 0.7 for a metal's p."}, "notes": ["Our DFT code projects the states on free atoms' orbitals, made orthogonal by Löwdin's method, and our own script averages over energy, so counts and shares are approximate.", "A shell's centre is the mean energy of the middle 80% of its filled states, over all its element's atoms, and its marks are the means around their 10% and 90% points. Its count includes its share of the bonds, so a formally empty shell has one too.", "Energies are from the Fermi level, and states are counted down to −12 eV, or −17 for Ba 5p, Ga 4s and Ga 4p. A shell may have gaps between its marks, so its centre is a mean and needn't be a level. Weight in a distant band can pull a mark far out, and the centre too.", "Densities of states are of both spins, and are converged to about 5%, except beside narrow peaks and in dips. Those at the Fermi level are averaged over about 0.1 eV, so beside a steep edge they take in its tail.", "The rest of the states lies in shells that aren't named, such as most elements' outer s, or in no orbital, as between the atoms. Most metals' empty p shells aren't projected on, so their neighbours' counts and shares take in part of that weight.", "The empty d shell of Ba is projected on for the shares, and not for the counts.", "The d shell of Ba is wide enough to take in part of the neighbours' states, so its weight at the Fermi level can be too high.", "These states are calculated without spin–orbit coupling, which would split Ba 5p."], "structure": {"origin_choice": 2, "cell": {"a": 6.1, "b": 12.39, "c": 6.148}, "sites": [["Ba", "2a", 0.25, 0.25, 0.0346], ["Ba", "4e", 0.25, 0.5049, 0.6867], ["Cu", "2b", 0.25, 0.75, 0.8231], ["Ga", "4e", 0.25, 0.6402, 0.1791], ["Ga", "4f", 0.5195, 0.25, 0.5248]], "relaxed_in": "r²SCAN", "starting_structure": "a calculated one from the Alexandria database"}, "values": {"filled_shells": {"Ba 5p": {"electrons_per_atom": 5.9, "centre_eV": -13.94, "lower_mark_eV": -14.4, "upper_mark_eV": -13.6}, "Cu 3d": {"electrons_per_atom": 9.8, "centre_eV": -2.92, "lower_mark_eV": -3.3, "upper_mark_eV": -2.5}, "Ga 4s": {"electrons_per_atom": 1.4, "centre_eV": -5.47, "lower_mark_eV": -8.6, "upper_mark_eV": -1.9}, "Ga 4p": {"electrons_per_atom": 2.7, "centre_eV": -1.86, "lower_mark_eV": -7.2, "upper_mark_eV": -0.3}}, "states_at_the_fermi_level_per_eV_per_atom": 0.36, "mean_states_per_eV_per_atom_in_ranges_from_the_fermi_level": {"−1.5 to 0 eV": 0.71, "−0.3 to 0 eV": 0.65, "0 to 0.3 eV": 0.22, "0 to 1.5 eV": 0.46}, "shares_at_the_fermi_level_percent": {"Ga 4p": 60, "Ba 5d": 27, "Ga 4s": 4, "Cu 3d": 3, "the rest": 5}, "states_at_the_fermi_level_per_eV_per_atom_of_its_element": {"Ba 5d": 0.26, "Cu 3d": 0.1, "Ga 4s": 0.031, "Ga 4p": 0.43}}, "ground_state": {"method": "r²SCAN", "program": "our DFT code", "energy_above_hull_meV_per_atom": 50, "magnetic_order": "none"}, "notes_on_the_results": {"notes": ["Within 1.5 eV of the Fermi level the density of states, per eV and atom and averaged over about 0.1 eV, is highest (1.12) at −0.45 eV. It stays above half of that from −1.28 to −0.12 eV. Within 1.5 eV of the Fermi level it is lowest (0.20) at +0.15 eV."]}, "run_times": {"this_property": ["Our DFT code, r²SCAN single point with density of states, 2 runs (16 atoms, 108 k-points, 726-point k-mesh for the density of states): 44 to 94 s each on 16 vCPUs.", "Of these, the runs added for the analysis of the shells (methods run: r²SCAN) used 25 vCPU-minutes.", "Of these, the runs added for the analysis of the Fermi level (methods run: r²SCAN) used 12 vCPU-minutes.", "A calculation may also rest on runs that weren't added for it."]}}